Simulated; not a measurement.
{"film": "amorphous In–Ga–Zn oxide (In:Ga:Zn = 1:1:4)", "defect": "one F in place of an O", "series": "F atoms in place of O in amorphous In–Ga–Zn oxide (In:Ga:Zn = 1:1:4), from site to site", "method": "Plane-wave PAW DFT in our DFT code, at the one k-point (¼, ¼, ¼) and at the film's own fixed lattice. r²SCAN found the structures, with the middle of a smooth cutoff at 330 eV in the searches and then at 540 eV. HSE06, DD-PBE0 and HISS are single points at those structures, at 510 eV. DD-PBE0 has 1/ε∞ = 0.272 of exact exchange, by the film's calculated ε∞, and HISS is a double range-separated hybrid. An even number of electrons was relaxed without spin, and then tested for a lower magnetic state in r²SCAN, but not in the hybrids. \"HSE06, relaxed\" is no single point, but has each structure converged again in HSE06. At each charge DFT relaxed starting structures about the site. Where a first round of those gave a form of the wanted sort, with an even number of electrons, a learned potential proposed more. The lowest form of that sort was taken, which needn't be the lowest in the cell. Where hops were searched, it then settled, step by step, into any lower minimum that it reaches with its charge kept, either over less than 0.2 eV or, if that minimum is no hop away, by a way no higher than its lowest hop. The film wasn't annealed about it. At +1 it's the ion F⁻ at the chosen O's site, or within 2.5 Å of it. At −1, r²SCAN searched for a form that traps two further electrons on metals, of which one lies within 4.2 Å of that site or of the ion. Where there is none, or the level (+1/−1) lies over the conduction edge, it's a shallow donor as far as this search shows, and any such trap is at most metastable. Its starts had the ion at or beside its site, so that form and level are for an ion that has had no time to diffuse away. Parting into a neutral vacancy and a distant ion is often lower, and is estimated apart, where both were calculated. That adds the vacancy's formation energy to that of the added ion that is its cell's lowest in r²SCAN, with no interaction or barrier. Charge 0 wasn't searched, since all three traps of one electron that we tested gave it to the band in a larger cell. A formation energy has the Fermi level at the same method's conduction edge, counts F from ½F₂ and O from ½O₂ at rest, and has Kumagai and Oba's correction for a charge's images. A level (q/q′) is the Fermi level at which those charges' lowest forms tie. Unless they say otherwise, levels are counted from the same method's conduction edge in the perfect cell, with its atoms at rest, so a positive one is in the band. The valence edge is that cell's highest filled level, and a level under it means that the holes would rather be in the band. Two charges' forms may lie at different places, and what is calculated from both then includes the energy of that move. The edges are from a 2×2×2 mesh through Γ. Electrons that spread over more than a quarter of the atoms are the band's, and give no value. Atoms' charges and spins, lengths and harmonic wavenumbers are r²SCAN's, the last with all but the defect's own atoms held. A free energy adds the ideal gases, those atoms' modes and an O₂'s spin states, less the chosen O's three modes for each O of the film that those atoms include or replace, and no other change in the film's vibrations or edges. To see whether the glass itself had relaxed, each of r²SCAN's forms was undone and relaxed, which can miss a gain. A form one hop away wasn't, and may include one. It's the end of a hop that was recorded, and others may end lower. In, Ga and Zn count as bonded to O, F or N within 2.65, 2.35 and 2.5 Å, and to Cl within 0.35 more. Two anions are bonded within 2.1 Å, or 2.3 with Cl. A metal's count of O leaves out an added O₂. Its bond to O is broken or made if it passes that length by 0.15 Å on both sides. Coordinates are in Å from the middle of the defect's anions, or from the O that has most of a lone hole, as are a form's distances to the chosen site and to other forms. The film's change leaves out any atom that is added or taken out, with its bonds.", "film's_making": "The film is modelled by 6 cubic, periodic and stoichiometric cells of 156 atoms, with no surface and no hydrogen of their own. A learned potential cooled each from a melt, at 10 K/ps from 1,900 to 700 K, at no pressure. 2 more of this film's cells were dropped for beginning to crystallise. r²SCAN relaxed the cells to zero pressure, though a cube keeps a shear stress of about 1 GPa, and aged them: it put a vacancy (neutral, and +2) or a proton at each O, or a hydride beside each metal atom, relaxed, undid that and relaxed again, and kept any form that was over 0.04 eV lower with no O–O or metal–metal bond. A wider search can still find lower ones. A sputtered or ALD film isn't made so, and its structure may differ.", "known_errors": "At 30 sites of ten such defects in three compositions, r²SCAN's search was repeated with up to twice the starts and other random shakes. Of their 55 forms, 51 kept their energy within 0.05 eV. The other four differed by 0.3 to 0.5 eV (20 to 35% of r²SCAN's mean gap), two each way, so a search can miss a lower form. The two that fell were among the five traps beside F or Cl, so the level (+1/−1) may well be too high, there by 0.15 eV. In cells four times as large, relaxed again in r²SCAN at the lower cutoff and with no new search, 55 formation energies moved by 0.13 eV, and 39 levels by 0.12 (root mean squares; both about 9% of that gap). Those of charged added O, of two holes and of two trapped electrons moved by up to 0.5. At the same structures, 16 r²SCAN levels differed in VASP by 0.04 eV, and 47 formation energies by 0.08 (root mean squares; 3 and 6% of that gap). From each method's conduction edge, 27 two-electron levels of added O, and of N, F or Cl in an O's place, lay on average 0.60 eV higher in r²SCAN than in the RPA with G₀W₀'s edge, and 0.42 higher in HSE06 (20 and 14% of G₀W₀'s gap). DD-PBE0's and HISS's differed from the RPA's by 2 and 4% of it (root mean squares).", "lab_check": "No energy or level of this defect in an amorphous film was compared with a measurement, so those and their trends with composition are unchecked. In crystals, the enthalpies of making ZnF₂ and GaF₃ from their metals' oxides and F₂, with O₂ given off, were compared with measured ones, at 298 K and with r²SCAN's harmonic modes. HSE06's were 2.5% off (0.05 eV for each F; a root mean square), within our bar of 0.2 eV, r²SCAN's and DD-PBE0's 3%, and HISS's 6%. In crystalline In₂O₃ and ZnO, r²SCAN's search found no form that traps further electrons. That agrees with measured films of In₂O₃ and (Mg,Zn)O, in which F is a shallow donor, though most of their F gives no carrier. HSE06's gap of amorphous InGaZnO₄ is 21% under measured ones, and DD-PBE0's and HISS's are 8 to 9% over.", "cell": {"atoms": "In12 Ga12 Zn48 O84", "side_Å": 12.51, "film's_density_g/cm³": 5.7}, "site": "cell 6, site 118 (In2Zn2), an O that was chosen at random, apart from its cell's others", "that_O_in_the_perfect_film": {"its_metals_(and_how_many_O_each_has)": "Zn at 1.97 Å (4 O), Zn at 1.97 Å (5 O), In at 2.08 Å (5 O), In at 2.48 Å (6 O)", "Bader_charge_e": -1.29, "electron's_potential_energy_over_the_mean_at_O_eV": 0.34, "atoms_within_3.5_Å_of_it_xyz": "O 0.00 0.00 0.00; Zn -0.39 0.31 1.91; Zn -1.90 -0.05 -0.54; In 1.05 1.37 -1.16; In 1.56 -1.89 -0.36; O -1.62 -1.34 1.56; O 2.04 -0.54 -1.90; O 2.72 1.45 0.17; O -1.52 1.93 1.88; O -0.24 -2.99 -0.85; Ga -0.80 -2.87 0.94; O -1.91 -1.09 -2.22; Zn 2.73 0.23 1.77; O 0.92 -2.70 1.58; O -0.23 3.14 -1.00; O 1.20 0.81 3.01; O -2.49 1.48 -1.79"}, "cell's_gap_eV": {"r²SCAN": 1.17, "HSE06": 2.35, "DD-PBE0": 3.26, "HISS": 3.24, "HSE06, relaxed": 2.42}, "calculated_static_permittivity_in_the_correction": 12.2, "charges": [{"charge": "+1", "starting_structures": "26", "it_is": "a fluoride ion", "its_anions": [{"atom": "F", "its_metals_(and_how_many_O_each_has)": "Zn at 2.04 Å (4 O), Zn at 2.09 Å (3 O), In at 2.22 Å (5 O)", "Bader_charge_e": -0.8}], "from_the_chosen_site_Å": 0.44, "film's_change": {"furthest_move": "In by 0.35 Å"}, "atoms_within_3.5_Å_xyz": "F 0.00 0.00 0.00; Zn -1.94 -0.42 -0.48; Zn -0.31 -0.05 2.06; In 1.41 1.21 -1.21; O -1.42 -1.64 1.49; O 2.08 -0.92 -1.70; O -1.43 1.54 1.92; O -0.13 2.74 -0.98; O 2.88 1.01 0.29; O -1.76 -1.48 -2.13; In 1.92 -2.51 -0.32; O -2.43 1.08 -1.75; Zn -1.26 2.91 0.56; O 1.31 0.39 3.04; O 0.61 0.99 -3.14; Zn 2.86 -0.23 1.84; Ga -0.62 -3.23 0.93; O -0.01 -3.36 -0.83", "its_own_atoms'_wavenumbers_cm⁻¹": [378, 272, 190], "formation_energy_eV": {"r²SCAN": -1.46, "HSE06": -1.22, "DD-PBE0": -0.85, "HISS": -0.9, "HSE06, relaxed": -1.18}, "of_which_the_images'_correction_in_r²SCAN_eV": 0.12, "to_add_for_a_free_energy_eV": {"against": "1 bar of F₂ and 0.2 bar of O₂", "100 °C": -0.06, "400 °C": -0.12}}, {"charge": "−1", "starting_structures": "42, of which 30 shared their charge with a band, or had no bond to hold it", "it_is": "a fluoride ion, with two electrons trapped near it", "its_anions": [{"atom": "F", "its_metals_(and_how_many_O_each_has)": "Zn at 1.96 Å (3 O), Zn at 2.10 Å (3 O), In at 2.19 Å (3 O)", "Bader_charge_e": -0.79}], "trapped_electrons": {"of_the_highest_filled_level": "In with 3 O has 23% (and gains 0.70 e), In with 4 O has 9% (and gains 0.28 e)", "closest_of_those_metals": "In–In at 2.76 Å, against 3.40 in the perfect film"}, "from_the_chosen_site_Å": 0.43, "film's_change": {"furthest_move": "O by 1.26 Å", "move_over_0.5_Å": "1 O, 1 Zn and 1 In", "bonds_broken": "2 In–O and 1 Zn–O", "bonds_made": "1 In–O and 1 Zn–O"}, "atoms_within_3.5_Å_xyz": "F 0.00 0.00 0.00; Zn -1.88 -0.21 -0.52; Zn -0.07 0.04 2.10; In 1.39 1.26 -1.12; O -1.15 -1.61 1.71; O -1.24 1.61 1.95; O 2.31 -0.82 -1.55; O -1.64 -1.33 -2.11; O -0.16 2.98 -1.01; O -2.38 1.23 -1.78; In 2.10 -2.45 -0.23; Zn -1.18 3.03 0.61; O 0.13 -3.22 -0.78; O 0.72 1.04 -3.10; Ga -0.45 -3.17 1.01; O 1.62 0.50 2.92", "its_own_atoms'_wavenumbers_cm⁻¹": [389, 310, 187], "trapped_electrons'_Kohn–Sham_level_from_the_conduction_edge_eV": {"r²SCAN": 0.14, "HSE06": -0.37, "DD-PBE0": -1.15, "HISS": -0.79, "HSE06, relaxed": -0.52}, "formation_energy_eV": {"r²SCAN": 0.82, "HSE06": 0.59, "DD-PBE0": 0.21, "HISS": 0.25, "HSE06, relaxed": 0.56}, "of_which_the_images'_correction_in_r²SCAN_eV": 0.07, "to_add_for_a_free_energy_eV": {"against": "1 bar of F₂ and 0.2 bar of O₂", "100 °C": -0.06}}], "between_the_charges'_forms_in_r²SCAN_Å": {"+1 and −1": 0.2}, "levels_from_the_conduction_edge_eV": {"(+1/−1)": {"r²SCAN": 1.14, "HSE06": 0.91, "DD-PBE0": 0.53, "HISS": 0.58, "HSE06, relaxed": 0.87}}, "stablest_of_these_charges_at_the_conduction_edge,_before_any_hop": {"r²SCAN": "+1", "HSE06": "+1", "DD-PBE0": "+1", "HISS": "+1", "HSE06, relaxed": "+1"}, "those_methods_agree_on_it": true, "formation_energy_of_this_site's_bare_vacancy,_before_any_settling_elsewhere,_by_charge_eV": {"+2": {"r²SCAN": 2.92, "HSE06": 3.19, "DD-PBE0": 3.99, "HISS": 4.12, "HSE06, relaxed": 3.23}, "0": {"r²SCAN": 3.16, "HSE06": 2.86, "DD-PBE0": 2.89, "HISS": 3.13, "HSE06, relaxed": 2.86}}, "energy_of_filling_it_from_½F₂,_with_electrons_at_the_conduction_edge_eV": {"from charge 0 to +1": {"r²SCAN": -4.62, "HSE06": -4.08, "DD-PBE0": -3.74, "HISS": -4.04, "HSE06, relaxed": -4.05}, "from charge +2 to +1": {"r²SCAN": -4.38, "HSE06": -4.41, "DD-PBE0": -4.83, "HISS": -5.02, "HSE06, relaxed": -4.42}}, "if_it_parts_into_that_vacancy_and_a_distant_ion": {"added_ions_compared_in_this_cell": 2, "formation_energy_of_the_lowest_at_−1_eV": {"r²SCAN": -3.25, "HSE06": -3.15, "DD-PBE0": -3.58, "HISS": -3.73, "HSE06, relaxed": -3.18}, "its_sum_with_the_neutral_vacancy's_eV": {"r²SCAN": -0.09, "HSE06": -0.29, "DD-PBE0": -0.68, "HISS": -0.6, "HSE06, relaxed": -0.31}, "that_sum_over_the_searched_form_at_−1_eV": {"r²SCAN": -0.91, "HSE06": -0.89, "DD-PBE0": -0.89, "HISS": -0.85, "HSE06, relaxed": -0.88}, "level_(+1/−1)_with_that_sum,_from_the_conduction_edge_eV": {"r²SCAN": 0.69, "HSE06": 0.46, "DD-PBE0": 0.08, "HISS": 0.15, "HSE06, relaxed": 0.43}}, "notes": ["At charge −1, in r²SCAN, the highest filled level lies over the conduction edge or within 0.3 eV of it, so in a larger cell the band may take its electrons.", "In r²SCAN, HSE06, DD-PBE0, HISS and relaxed HSE06 it's a shallow donor here, unless the ion can leave its site behind, and this form at −1 is at most metastable."], "note_on_the_runs": "A run of rough relaxations has up to four, with the time of all and the steps of the longest.", "run_times": ["rough r²SCAN relaxations of a search, in our DFT code, 23 runs (156 atoms): 75 to 1,013 s each on 4 vCPUs (AMD EPYC, Intel Xeon).", "relaxations with a learned potential, and not DFT (156 atoms): 5 s on one shared H100.", "r²SCAN relaxation and single point, in our DFT code, 2 runs (156 atoms): 167 to 254 s each on 8 vCPUs (AMD EPYC, Intel Xeon).", "single points in HSE06, DD-PBE0, HISS, with the search for lower states, in our DFT code, 2 runs (156 atoms): 48 to 49 s each on one H100.", "HSE06 relaxation and single point, in our DFT code, 2 runs (156 atoms): 22 to 33 s each on one H100.", "r²SCAN force constants by finite differences, in our DFT code, 3 runs (156 atoms): 226 to 348 s each on 8 vCPUs (AMD EPYC, Intel Xeon).", "the molecule F₂ in each method, with its modes, in our DFT code (2 atoms): 183 s on 8 vCPUs (AMD EPYC).", "the molecule O₂ in each method, in our DFT code (2 atoms): 50 s on one H200.", "r²SCAN relaxation and single point, in our DFT code (156 atoms): 14 s on one H200.", "single points in HSE06, DD-PBE0, HISS, with the search for lower states, in our DFT code (156 atoms): 43 s on one H200.", "HSE06 relaxation and single point, in our DFT code (156 atoms): 23 s on one H200.", "single points in r²SCAN, HSE06, DD-PBE0, HISS, with the search for lower states, in our DFT code (156 atoms): 92 s on one H200.", "single points in HSE06, with the search for lower states, in our DFT code (156 atoms): 33 s on one H200."]}